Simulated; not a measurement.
{"formula": "Cs4Au2O", "space_group": "C2/m", "property": "electric field gradients and quadrupole couplings", "method": {"name": "r²SCAN", "program": "dft", "known_error": "These runs use's own PAW data, which differ from the ground state's."}, "notes": ["The gradients are for atoms at rest. Vzz is the tensor's principal value of largest size. A coupling is the size of eQVzz/h, for the isotope's tabulated quadrupole moment Q (Stone, IAEA, INDC(NDS)-0833, 2021). A site's number counts its element's sites in the structure's order.", "Spin–orbit coupling is left out, which can move the gradients at and beside Au. In our tests it moved some heavy elements' by next to nothing, and Bi's in Bi₂Se₃ by over half.", "The remaining notes are on the crystal's structure and ground state.", "In an intermetallic compound, boride, carbide or silicide of a transition metal, the gap in r²SCAN can be too wide as well as too narrow."], "values": {"sites": {"Cs1": {"Vzz_1e21_V_per_m2": -15.2, "asymmetry": 0.5, "isotope": "133Cs", "quadrupole_coupling_size_MHz": 1.26, "highest_NQR_line_MHz": 0.263}, "Cs2": {"Vzz_1e21_V_per_m2": 12.3, "asymmetry": 0.77, "isotope": "133Cs", "quadrupole_coupling_size_MHz": 1.02, "highest_NQR_line_MHz": 0.204}, "Au": {"Vzz_1e21_V_per_m2": 4.0, "asymmetry": 0.12, "Vzz_axis": "at 57° to its shortest bond (to Cs)", "isotope": "197Au", "quadrupole_coupling_size_MHz": 52.9, "highest_NQR_line_MHz": 26.5}, "O": {"Vzz_1e21_V_per_m2": -0.35, "asymmetry": 0.12, "isotope": "17O", "quadrupole_coupling_size_MHz": 0.218, "highest_NQR_line_MHz": 0.065}}}, "structure": {"cell": {"a": 13.925, "b": 4.473, "c": 9.512, "beta": 115.53}, "sites": [["Cs", "4i", 0.0606, 0, 0.3273], ["Cs", "4i", 0.3536, 0, 0.9532], ["Au", "4i", 0.3493, 0, 0.3375], ["O", "2a", 0, 0, 0]], "relaxed_in": "r²SCAN", "starting_structure": "a calculated one from the Alexandria database"}, "ground_state": {"method": "r²SCAN", "program": "dft", "energy_above_hull_meV_per_atom": 38, "magnetic_order": "none"}, "notes_on_the_results": {"notes": ["By Löwdin's projections in the DFT code, Au's d orbitals hold 9.83 electrons, and dxy + dx²−y² − (dxz + dyz)/2 − dz² is 0.00, with z along the axis of Vzz. These counts move charge from anions to cations, so they compare only between sites with like neighbours, and to about 0.03 electron. A positive imbalance makes Vzz more positive, but uneven p orbitals, which aren't counted, often outweigh it.", "The gradient at Au is less sure than the known error says. Those of linear gold(I) were 11 to 38% too small, and those of square-planar gold(III) up to 1.9 mm/s off, most of all where the measured one is near zero."]}, "run_times": {"this_property": ["r²SCAN single point with electric field gradients (7 atoms, 144 k-points): 25 s on 4 vCPUs (Intel Xeon).", "r²SCAN single point (7 atoms, 144 k-points): 31 s on 4 vCPUs (Intel Xeon).", "Together these used 3.7 vCPU-minutes."]}}